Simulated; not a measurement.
{"series": "The size of Zn on a site of Ta in metals", "what_changes": "the host", "about": "These values are gathered from the members' own records, and the series may have further members that aren't given here. A pair of members is compared in the methods that have both. The methods disagree on it if two put it in opposite orders, each by more than any stated margin, and it's otherwise too close to tell if one is within that margin. Signs are counted likewise. A percentage is null where the mean size is within the margin. Agreement between methods doesn't show that they're right.", "quantities": [{"quantity": "the relaxation volume, in Å³", "methods_and_checks": ["Plane-wave PAW DFT, from supercells' stresses, with each method on its own lattice. On about 4×4×4 k-points the main method (PBEsol, or RPBE in Fe, Co and Ni) missed 63 measured volumes of solutes and vacancies in elemental metals by just over 25% of their mean size on average, with every clear sign right, which narrowly fails a mark that was set beforehand. It was worst in iron and for both vacancies that were checked, whose contractions came out about twice the measured ones. No compound was checked. The series' departures from straight lines depend on the k-mesh, and are unsure."], "members": [{"member": "WC-type TaN", "PBEsol": -0.4, "r²SCAN": -0.4, "RPBE": 0.1}, {"member": "rock-salt TaC", "PBEsol": -0.5, "r²SCAN": -0.3, "RPBE": -0.1}], "agreement": {"margin": 0.7, "all methods": {"on_each_member's_sign": {"agree": 0, "disagree": 0, "too_close_to_tell": 2}, "on_each_pair's_order": {"agree": 0, "disagree": 0, "too_close_to_tell": 1}}, "r²SCAN against PBEsol": {"on_each_member's_sign": {"agree": 0, "disagree": 0, "too_close_to_tell": 2}, "on_each_pair's_order": {"agree": 0, "disagree": 0, "too_close_to_tell": 1}, "mean_difference": 0.1, "mean_absolute_difference_as_percent_of_the_mean_size": null, "mean_absolute_difference_in_changes_between_members_as_percent_of_their_mean_size": null}, "RPBE against PBEsol": {"on_each_member's_sign": {"agree": 0, "disagree": 0, "too_close_to_tell": 2}, "on_each_pair's_order": {"agree": 0, "disagree": 0, "too_close_to_tell": 1}, "mean_difference": 0.45, "mean_absolute_difference_as_percent_of_the_mean_size": null, "mean_absolute_difference_in_changes_between_members_as_percent_of_their_mean_size": null}}}]}